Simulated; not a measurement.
{"formula": "K2U3N6", "space_group": "C2/m", "property": "band gap", "method": {"name": "HSE06, without phonons or spin–orbit coupling", "program": "dft", "known_error": "We have no test on such magnets, and in our tests on four magnetic dioxides of actinides HSE06 missed the measured gap by 0.3 eV on average."}, "notes": ["Spin–orbit coupling, which is left out, splits the 5f bands of uranium, and may change this gap markedly.", "HSE06 with spin–orbit coupling isn't set up here for magnets.", "Coordinates of k are in the reciprocal axes of the conventional cell.", "The remaining notes are on the crystal's structure and ground state.", "A partly filled 5f shell has several states in r²SCAN, and a calculation can end in one that is up to 0.1 eV per atom above the lowest, with another gap and another ranking of the magnetic orders. In our tests against measurement, r²SCAN bound U₂N₃ too strongly, by 0.12 to 0.15 eV per atom, though it had UN's formation energy right.", "The ground state's moments on uranium are the spins alone, without the orbital moments that spin–orbit coupling brings. The real moments on uranium, and their order, may be quite different, or they may vanish.", "r²SCAN puts the filled 5f levels of uranium too high and the empty ones too low, so the real gap may be much wider than r²SCAN's.", "The ground state's two gaps alone don't show whether spin–orbit coupling has inverted the bands.", "r²SCAN can choose the wrong magnetic order, or give one to a crystal that really has none."], "values": {"band_gap_eV": 2.59, "gap_type": "indirect", "valence_top_at": "zone-boundary point k = (0, 1, 0)", "conduction_bottom_at": "zone-boundary point k = (0, 0, 0.5)", "least_direct_gap_eV": 2.68, "least_direct_gap_at": "Γ", "band_gap_with_spin_orbit_eV": null}, "structure": {"cell": {"a": 6.07, "b": 10.587, "c": 6.747, "beta": 106.88}, "sites": [["K", "4g", 0, 0.1666, 0], ["U", "2c", 0, 0, 0.5], ["U", "4h", 0, 0.333, 0.5], ["N", "4i", 0.2655, 0, 0.352], ["N", "8j", 0.2108, 0.1674, 0.6504]], "relaxed_in": "r²SCAN", "starting_structure": "a calculated one from the Alexandria database"}, "ground_state": {"method": "r²SCAN", "program": "dft", "energy_above_hull_meV_per_atom": 47, "band_gap_eV": 0.67, "band_gap_with_spin_orbit_eV": 0.4, "magnetic_order": "antiferromagnetic"}, "run_times": {"this_property": ["HSE06 single point with band energies, 2 runs (11 atoms, 36 k-points, bands at 6 k-points, spin-polarised): 2.5 to 2.9 min each on 16 vCPUs.", "PBEsol+U single point, 2 runs (11 atoms, 18 k-points, spin-polarised): 21 to 25 s each on 4 vCPUs (Intel Xeon).", "PBEsol+U search for the lowest filling of the orbitals (11 atoms, 18 k-points, spin-polarised, light settings): 90 s on 4 vCPUs (Intel Xeon).", "Together these used 95 vCPU-minutes."]}}